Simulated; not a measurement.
{"formula": "BaAuGa2Ge", "space_group": "I4mm", "property": "optical response and colour of a metal", "method": {"name": "r²SCAN", "program": "dft", "known_error": "In our tests on 21 metals, its reflectance near 633 nm missed the measured one by 4 percentage points in the median, but by 19 to 28 in copper, TiN and AuAl₂, and in an earlier test by 38 in VN."}, "notes": ["The spectrum is that of independent particles, without local fields or spin–orbit coupling. The free electrons' damping isn't calculated, but taken as 0.1 eV. The transitions between bands are smeared by 0.1 eV, and their lifetimes, which would smooth peaks and dips, are left out.", "A reflectance is a flat surface's at normal incidence, and the colour is that of its mirror reflection in daylight. They and ε are means over polarisations. The film is free-standing and has that mean ε, and the sunlight is AM1.5G. The sphere is far smaller than the wavelength, and a value for a range is a mean over photon energy. The dip is the lowest clear local minimum from 390 to 750 nm, and its place is only rough.", "r²SCAN puts the filled d bands of Au too high, so any transitions from them begin too low, in a true metal by some tenths of an eV.", "The lowest plasmon is taken as the first energy at which ε₁ rises through zero with an ε₂ under 2, or under 5 if that zero is sharp. The strongest peak of energy loss can lie far higher. Over 8 eV ε₁ often grazes zero, so the plasmon can be many eV wide, and another zero could have counted. Its energy hasn't been tested against measurement."], "structure": {"cell": {"a": 4.564, "c": 10.889}, "sites": [["Ba", "2a", 0, 0, 0], ["Au", "2a", 0, 0, 0.3668], ["Ga", "4b", 0, 0.5, 0.2486], ["Ge", "2a", 0, 0, 0.6113]], "relaxed_in": "r²SCAN", "starting_structure": "a guess, made by putting other elements into another crystal's structure, and relaxing or resizing it with learned potentials"}, "values": {"unscreened_plasma_energy_of_free_electrons_eV": 4.65, "least_unscreened_plasma_energy_over_polarisations_eV": 3.25, "polarisation_of_plasmon_and_onset": "across c", "lowest_plasmon_eV": 12.04, "interband_onset_eV": null, "reflectance_percent": {"450 nm": 53, "550 nm": 56, "633 nm": 57, "650 nm": 56}, "permittivity_at_633_nm": {"ε1": 2.8, "ε2": 26}, "dip_in_reflectance": {"wavelength_nm": 470, "reflectance_percent": 52}, "interband_ε2": {"0.5 eV": 47, "0.75 eV": 39, "1 eV": 22, "1.25 eV": 18, "1.5 eV": 13, "2 eV": 25, "3 eV": 17, "5 eV": 5.7}, "colour_CIELAB": {"L*": 80, "a*": 1, "b*": 3, "C*": 3}, "sunlight_absorbed_by_an_opaque_piece_percent": 42, "daylight_through_a_10_nm_film_percent": 21, "width_of_hyperbolic_range_eV": 0.0, "absorption_of_a_small_sphere_in_water_um2_per_um3": {"400 to 700 nm": 14, "700 to 1350 nm": 6.3}, "mean_interband_ε2_from_800_to_2500_nm": 27}, "ground_state": {"method": "r²SCAN", "program": "dft", "energy_above_hull_meV_per_atom": 0, "magnetic_order": "none"}, "notes_on_the_results": {"notes": ["The free electrons' plasma energy is 4.65 eV (5.2 across c and 3.2 along c). The plasmon is given for light polarised across c, where the crystal conducts best. That polarisation's ε₁ first rises through zero at 1.60 eV, but with an ε₂ of 14 that is too damped to count as a plasmon. The lowest zero that is sharp, or has little loss, is the plasmon at 12.04 eV.", "Up to 8 eV, the mean ε₂ of the transitions between bands has a local peak of 26 at 2.0 eV. For light polarised across c, the ε₂ of the transitions between bands is already over 1 at 0.3 eV, the lowest energy that is looked at, so no onset is given. A clear window, in which it stays under 1 just above the plasmon, is looked for only where the plasmon lies under 5 eV.", "At 633 nm, by axis, ε is −1.6 + 25i across c and 12 + 29i along c. Depending on the polarisation, it reflects 58% across c and 55% along c, a contrast of 3 points.", "Between 0.5 and 5 eV, a small sphere of it in water absorbs with its most prominent peak at 1.54 eV, where its cross-section for each volume is 9.7 μm² per μm³ and ε is −2.8 + 13i for the polarisation that absorbs most. By 5 eV that cross-section has risen further, to 95. The sphere's plasmon needs ε₁ near −3.5 and a small ε₂.", "From 0.96 eV to 1.59 eV, ε₁ is negative for one polarisation and positive for another, and that is the widest of several such stretches. But to count as hyperbolic it has to be larger in size than ε₂ in both, and no such range is 0.05 eV wide. Within that stretch it comes nearest at 1.32 eV, where ε is −14 + 18i across c and 10 + 13i along c."]}, "run_times": {"this_property": ["r²SCAN single point with independent-particle optics (5 atoms, 512 k-points, 38 empty bands, k·p interpolation between the k-points): 13 min on 4 vCPUs (AMD EPYC)."]}}